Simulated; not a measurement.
{"formula": "KAuO", "space_group": "I4/mmm", "property": "electric field gradients and quadrupole couplings", "method": {"name": "r²SCAN", "program": "dft", "known_error": "These runs use's own PAW data, which differ from the ground state's."}, "notes": ["The gradients are for atoms at rest. Vzz is the tensor's principal value of largest size. A coupling is the size of eQVzz/h, for the isotope's tabulated quadrupole moment Q (Stone, IAEA, INDC(NDS)-0833, 2021).", "Spin–orbit coupling is left out, which can move the gradients at and beside Au. In our tests it moved some heavy elements' by next to nothing, and Bi's in Bi₂Se₃ by over half.", "The remaining notes are on the crystal's structure and ground state.", "In our tests on compounds of Rh, Ir, Pd, Pt or Au with oxygen or a halogen, the gap in r²SCAN was typically 30 to 50% narrower than HSE06's, which may itself be too wide."], "caution": "Some of these results are doubtful; see the notes after them.", "structure": {"cell": {"a": 9.723, "c": 5.499}, "sites": [["K", "8i", 0.3121, 0, 0], ["Au", "8h", 0.3468, 0.3468, 0], ["O", "8j", 0.2047, 0.5, 0]], "relaxed_in": "r²SCAN", "starting_structure": "a calculated one, made by putting other elements into a structure from the Materials Project or the Crystallography Open Database and relaxing it with the learned potential PET-OMat"}, "values": {"sites": {"K": {"Vzz_1e21_V_per_m2": 2.43, "asymmetry": 0.96, "isotope": "39K", "quadrupole_coupling_size_MHz": 3.55, "highest_NQR_line_MHz": 2.03}, "Au": {"Vzz_1e21_V_per_m2": -42.4, "asymmetry": 0.16, "Vzz_axis": "at right angles to c (towards a neighbouring O)", "isotope": "197Au", "quadrupole_coupling_size_MHz": 561, "highest_NQR_line_MHz": 281}, "O": {"Vzz_1e21_V_per_m2": -11.6, "asymmetry": 0.29, "isotope": "17O", "quadrupole_coupling_size_MHz": 7.2, "highest_NQR_line_MHz": 2.13}}}, "ground_state": {"method": "r²SCAN", "program": "dft", "energy_above_hull_meV_per_atom": 0, "magnetic_order": "none"}, "notes_on_the_results": {"notes": ["By Löwdin's projections in the DFT code, Au's d orbitals hold 9.54 electrons, and dxy + dx²−y² − (dxz + dyz)/2 − dz² is +0.42, with z along the axis of Vzz. These counts move charge from anions to cations, so they compare only between sites with like neighbours, and to about 0.03 electron. A positive imbalance makes Vzz more positive, but uneven p orbitals, which aren't counted, often outweigh it.", "The gradient at Au is less sure than the known error says. Those of linear gold(I) were 11 to 38% too small, and those of square-planar gold(III) up to 1.9 mm/s off, most of all where the measured one is near zero.", "Where the asymmetry is near 1, Vzz's sign and axis say little."]}, "run_times": {"this_property": ["r²SCAN single point with electric field gradients (12 atoms, 160 k-points): 29 s on 4 vCPUs (Intel Xeon).", "r²SCAN single point (12 atoms, 160 k-points): 30 s on 4 vCPUs (Intel Xeon).", "Together these used 3.9 vCPU-minutes."]}}